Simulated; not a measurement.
{"material": "amorphous SiO₂/largely crystalline HfO₂ with an oxide layer of 50% Al and 50% Po", "family": "dipole layers between amorphous silica and largely crystalline hafnia", "design": {"dopant": "Al", "codopant": "Po", "share": 50}, "added_cations_1e14_per_cm2": {"Al": 3.63, "Po": 3.63}, "method": "Learned potentials made this structure. NEP89 quenched the two films, and PET-MAD relaxed them, and then, with every mass set to 25 u, melted the middle of the stack at 5000 K, held it at 3200 K for 4.5 ps, cooled it to 1400 K in 9 ps and then to 100 K, and relaxed it. r²SCAN at 500 eV (PAW, Γ point, dipole correction) then relaxed it for up to 12 steps, towards 0.12 eV/Å. Atoms tagged 0 stayed where the potentials put them, and those tagged 2 moved as one body. The undoped stacks' and crystalline oxides' values were calculated beforehand in the DFT code, with the same PAW files. A threshold shift is the vacuum step of a blank, which is the same stack with a layer of HfO₂, less this stack's.", "check_against_measurements": "This method missed its check: for six elements, differences between mean shifts were 0.32 V off, where 0.25 was allowed and predicting no change gives 0.44. That supports a large change's direction, and not its size. The other quantities are unchecked. Measured with Al alone, in other stacks: +40 mV for each 10¹⁴/cm² (Suarez-Segovia et al., IEEE Electron Device Letters), and +0.12 V for 0.56 nm of its oxide (Zheng et al., IEEE Transactions on Electron Devices, 2022). No measured shift was compared for Po.", "limits": "There is no silicon channel, gate metal or fixed charge, and the layer was put at the interface by hand. The potentials have no explicit long-range electrostatics. PET-MAD's energies favour large dipoles more than r²SCAN's do, so it probably exaggerates differences between layers. The slab's free faces can set its gap. The melt's height is fixed by an assumed volume for each oxide, which the added thickness mostly repeats.", "note": "This is one small glass. Its step scatters from glass to glass by 0.6 to 1.2 V, depending on the layer, so only the mean of many is a prediction. A state's shares are as the DFT code divides it among the atoms, and another division would give other shares.", "zero_of_the_shifts": "The blank only adds HfO₂ to HfO₂, which should shift nothing, yet its vacuum step lies 0.26 ± 0.05 V from that of the stack with no layer, for an unknown cause. So the zero of these shifts is unsure by about that much, and those from the blank were mostly more negative than the measured ones.", "threshold_shift_of_all_cells_V": {"mean": -0.625, "standard_error": 0.078, "cells": 123, "mean_from_the_stack_with_no_layer": -0.358}, "r2SCAN": {"vacuum_step_hafnia_less_silica_eV": -0.834, "slab_gap_eV": 3.27, "highest_filled_state_shares": {"O": 0.95, "Si": 0.0, "Hf": 0.05, "Po": 0.0, "Al": 0.0}, "lowest_empty_state_shares": {"O": 0.48, "Si": 0.01, "Hf": 0.07, "Po": 0.43, "Al": 0.01}, "threshold_shift_V": -0.991, "largest_force_left_eV_per_angstrom": 0.127, "dopants": {"Al": {"effective_coordination_number": 4.33, "oxygen_bond_angstrom": 1.802, "share_of_its_oxygens_on_Si": 0.33, "share_of_its_oxygens_on_Hf": 0.53}, "Po": {"effective_coordination_number": 3.77, "oxygen_bond_angstrom": 2.081, "share_of_its_oxygens_on_Si": 0.07, "share_of_its_oxygens_on_Hf": 0.8}}, "Si_O_Si_bridges": 44, "oxygens_on_one_Si": 8, "O_O_bonds": 0}, "structure_from_the_learned_potentials": {"cell_angstrom": [10.5, 10.5, 29.0], "elements": "O Si O O O O O O Si Si O O O Si O O O Si O O Si O O O Si Si O Si Si Si Si O O O O O O Si Si O Si O Si O O O O O Si Si O O O Si O O O Si O O Si O Si O O Si Si O O O O O Hf O O O Hf O O O O O O O O O Hf O Hf O O O O O O O Hf O O O O O Hf O Hf O O O Hf O Hf Hf Hf O O O Hf O Hf Hf O O O Hf Hf O Hf O Hf O O Hf O O O Hf O Hf Hf Hf O Hf O O O O O O Po O O O Al Po Al Po O Al O O O O Al O Po O", "tags": "1100001100011111010100011011000110001000100101011100010010010101011010002121112222112222121221221112211112122222121211112112212221221111121221111111111111111111111111", "positions_angstrom": [[0.053, 6.275, 14.654], [0.729, 1.252, 9.338], [7.84, 9.416, 5.716], [8.157, 5.403, 7.505], [1.144, 0.239, 5.963], [3.814, 4.537, 5.703], [6.545, 0.874, 9.833], [4.832, 4.974, 12.655], [5.002, 1.686, 6.238], [2.759, 5.348, 6.666], [5.724, 2.92, 5.492], [3.972, 0.67, 11.735], [4.245, 9.81, 9.651], [3.126, 10.192, 10.77], [3.243, 6.494, 11.057], [2.44, 6.808, 13.444], [7.448, 3.324, 9.014], [5.418, 3.929, 13.754], [1.737, 1.59, 8.085], [2.646, 8.948, 11.695], [8.158, 5.497, 5.878], [0.932, 2.723, 5.765], [3.029, 6.828, 6.084], [9.411, 4.743, 9.945], [9.798, 8.075, 11.73], [9.995, 9.21, 8.768], [9.867, 8.712, 10.263], [10.023, 3.729, 11.101], [6.322, 9.556, 6.282], [4.019, 7.942, 6.7], [8.679, 4.283, 8.555], [5.365, 5.604, 10.029], [0.561, 4.456, 12.166], [1.177, 5.092, 6.565], [6.14, 9.698, 7.9], [0.122, 8.522, 5.72], [1.733, 7.635, 19.363], [4.744, 5.787, 8.562], [5.435, 4.437, 5.947], [9.903, 0.354, 8.818], [4.757, 6.051, 11.474], [5.652, 0.36, 5.622], [0.051, 3.935, 6.342], [2.854, 2.931, 12.19], [9.838, 3.474, 7.737], [4.949, 2.791, 10.302], [8.956, 8.503, 7.756], [1.738, 0.352, 10.27], [2.271, 7.423, 11.968], [6.124, 2.322, 9.213], [4.578, 7.365, 8.136], [5.369, 8.294, 5.868], [9.338, 4.465, 5.389], [6.915, 8.182, 11.8], [8.583, 6.984, 5.478], [2.973, 9.179, 6.609], [0.271, 2.509, 10.259], [1.333, 9.26, 6.566], [5.412, 1.902, 7.783], [5.614, 7.276, 12.071], [9.041, 8.372, 6.134], [6.68, 8.86, 10.35], [1.845, 1.586, 6.465], [9.864, 9.13, 12.959], [5.596, 4.886, 7.509], [4.254, 2.267, 11.722], [5.876, 9.936, 9.457], [3.397, 1.702, 6.055], [0.641, 7.117, 11.784], [3.217, 5.222, 8.248], [0.969, 8.95, 8.123], [6.674, 5.241, 5.248], [6.44, 7.772, 23.326], [6.358, 2.402, 19.721], [10.396, 6.033, 23.699], [9.627, 3.754, 17.87], [7.877, 9.816, 17.603], [9.338, 2.665, 20.072], [2.338, 9.529, 23.746], [5.143, 9.521, 23.695], [2.657, 4.274, 21.922], [10.437, 4.285, 21.736], [3.962, 9.575, 20.106], [8.303, 7.938, 18.185], [2.339, 6.024, 23.74], [7.913, 0.775, 21.935], [6.439, 0.772, 23.322], [7.585, 9.526, 23.752], [7.799, 2.747, 18.44], [10.444, 0.776, 21.739], [8.114, 1.331, 14.073], [10.389, 2.536, 23.69], [2.662, 0.774, 21.931], [9.337, 9.184, 15.856], [5.194, 7.766, 21.737], [7.915, 7.779, 21.941], [3.739, 7.715, 19.309], [1.837, 3.818, 17.229], [8.945, 0.923, 18.156], [5.186, 4.271, 21.729], [2.333, 2.528, 23.741], [1.347, 2.307, 19.388], [4.977, 0.837, 19.573], [9.554, 9.488, 20.021], [5.168, 4.519, 19.525], [10.445, 7.79, 21.746], [7.005, 10.055, 15.758], [7.909, 4.28, 21.929], [3.777, 6.023, 22.212], [7.58, 2.526, 23.741], [9.027, 6.029, 22.225], [1.189, 4.278, 23.319], [0.306, 7.86, 15.836], [5.192, 0.768, 21.734], [3.592, 1.206, 18.031], [5.142, 6.017, 23.691], [10.207, 4.752, 16.177], [1.82, 4.291, 14.576], [10.303, 7.671, 19.398], [8.43, 9.922, 14.158], [5.138, 2.524, 23.688], [1.911, 1.433, 15.371], [6.711, 1.995, 16.97], [1.195, 7.779, 23.329], [1.19, 0.778, 23.324], [9.453, 5.977, 20.055], [3.778, 9.525, 22.218], [7.585, 6.022, 23.75], [9.022, 2.529, 22.216], [4.508, 3.829, 15.095], [10.395, 9.537, 23.71], [3.773, 2.525, 22.211], [6.336, 10.208, 18.684], [3.143, 6.184, 16.27], [4.315, 10.47, 15.632], [2.518, 0.029, 16.709], [1.047, 10.318, 18.094], [6.435, 4.273, 23.317], [10.479, 0.736, 19.475], [9.031, 9.529, 22.23], [2.663, 7.777, 21.934], [7.141, 6.405, 17.54], [3.87, 2.709, 20.07], [7.038, 4.625, 18.594], [6.993, 9.233, 13.014], [6.032, 7.162, 16.09], [0.155, 6.719, 17.41], [1.924, 8.908, 15.591], [1.333, 2.496, 13.72], [3.682, 5.824, 20.168], [5.315, 2.486, 12.936], [8.334, 7.344, 11.791], [3.302, 4.439, 16.312], [0.29, 4.198, 19.549], [2.877, 2.802, 18.486], [5.849, 1.24, 15.304], [3.732, 8.645, 17.456], [8.393, 3.047, 13.692], [6.98, 3.993, 14.092], [8.426, 5.48, 16.308], [5.457, 6.576, 18.728], [8.882, 3.101, 12.027], [1.15, 5.569, 13.451], [9.815, 3.392, 14.74], [4.143, 7.797, 15.612], [4.195, 3.96, 17.866]]}, "structure_after_r2SCAN": {"cell_angstrom": [10.5, 10.5, 29.0], "elements": "O Si O O O O O O Si Si O O O Si O O O Si O O Si O O O Si Si O Si Si Si Si O O O O O O Si Si O Si O Si O O O O O Si Si O O O Si O O O Si O O Si O Si O O Si Si O O O O O Hf O O O Hf O O O O O O O O O Hf O Hf O O O O O O O Hf O O O O O Hf O Hf O O O Hf O Hf Hf Hf O O O Hf O Hf Hf O O O Hf Hf O Hf O Hf O O Hf O O O Hf O Hf Hf Hf O Hf O O O O O O Po O O O Al Po Al Po O Al O O O O Al O Po O", "tags": "1100001100011111010100011011000110001000100101011100010010010101011010002121112222112222121221221112211112122222121211112112212221221111121221111111111111111111111111", "positions_angstrom": [[0.078, 6.199, 14.351], [0.736, 1.233, 9.318], [7.84, 9.416, 5.716], [8.157, 5.403, 7.505], [1.144, 0.239, 5.963], [3.814, 4.537, 5.703], [6.55, 0.884, 9.839], [4.926, 4.986, 12.577], [5.002, 1.686, 6.238], [2.759, 5.348, 6.666], [5.724, 2.92, 5.492], [3.963, 0.694, 11.704], [4.275, 9.81, 9.643], [3.146, 10.199, 10.741], [3.355, 6.519, 10.926], [2.51, 6.756, 13.278], [7.448, 3.324, 9.014], [5.504, 3.892, 13.628], [1.737, 1.59, 8.085], [2.687, 8.944, 11.653], [8.158, 5.497, 5.878], [0.932, 2.723, 5.765], [3.029, 6.828, 6.084], [9.435, 4.782, 9.904], [9.865, 7.999, 11.695], [9.995, 9.21, 8.768], [9.88, 8.781, 10.293], [10.058, 3.735, 11.01], [6.322, 9.556, 6.282], [4.019, 7.942, 6.7], [8.679, 4.283, 8.555], [5.467, 5.61, 9.984], [0.637, 4.418, 12.026], [1.177, 5.092, 6.565], [6.14, 9.698, 7.9], [0.122, 8.522, 5.72], [1.735, 7.58, 19.01], [4.744, 5.787, 8.562], [5.435, 4.437, 5.947], [9.903, 0.354, 8.818], [4.852, 6.072, 11.412], [5.652, 0.36, 5.622], [0.051, 3.935, 6.342], [2.92, 2.982, 12.13], [9.838, 3.474, 7.737], [4.927, 2.816, 10.21], [8.956, 8.503, 7.756], [1.744, 0.336, 10.254], [2.332, 7.403, 11.82], [6.134, 2.322, 9.189], [4.578, 7.365, 8.136], [5.369, 8.294, 5.868], [9.338, 4.465, 5.389], [6.992, 8.177, 11.729], [8.583, 6.984, 5.478], [2.973, 9.179, 6.609], [0.297, 2.503, 10.209], [1.333, 9.26, 6.566], [5.412, 1.902, 7.783], [5.677, 7.302, 12.042], [9.041, 8.372, 6.134], [6.741, 8.841, 10.281], [1.845, 1.586, 6.465], [9.991, 8.9, 13.052], [5.596, 4.886, 7.509], [4.28, 2.285, 11.632], [5.904, 9.94, 9.451], [3.397, 1.702, 6.055], [0.724, 7.07, 11.586], [3.217, 5.222, 8.248], [0.969, 8.95, 8.123], [6.674, 5.241, 5.248], [6.396, 7.711, 22.96], [6.366, 2.367, 19.439], [10.352, 5.972, 23.333], [9.609, 3.751, 17.6], [8.001, 9.706, 17.489], [9.323, 2.588, 19.743], [2.294, 9.469, 23.38], [5.099, 9.46, 23.33], [2.612, 4.213, 21.556], [10.393, 4.224, 21.37], [3.942, 9.534, 19.745], [8.311, 7.767, 17.888], [2.294, 5.963, 23.374], [7.868, 0.714, 21.569], [6.394, 0.712, 22.956], [7.54, 9.465, 23.386], [7.788, 2.703, 18.148], [10.399, 0.715, 21.373], [8.293, 1.307, 13.934], [10.344, 2.476, 23.324], [2.618, 0.714, 21.565], [9.43, 9.184, 15.767], [5.149, 7.705, 21.372], [7.871, 7.718, 21.576], [3.751, 7.654, 18.986], [1.78, 3.845, 16.988], [8.979, 0.937, 17.789], [5.142, 4.21, 21.364], [2.288, 2.468, 23.375], [1.343, 2.255, 19.065], [4.993, 0.785, 19.244], [9.452, 9.444, 19.546], [5.146, 4.462, 19.183], [10.401, 7.73, 21.38], [7.079, 10.013, 15.628], [7.865, 4.22, 21.563], [3.732, 5.962, 21.847], [7.535, 2.465, 23.375], [8.983, 5.968, 21.86], [1.145, 4.217, 22.953], [0.342, 7.848, 15.435], [5.148, 0.707, 21.369], [3.617, 1.158, 17.701], [5.097, 5.956, 23.325], [10.289, 4.774, 15.974], [1.926, 4.245, 14.405], [10.308, 7.602, 19.039], [8.505, 9.912, 14.099], [5.093, 2.463, 23.322], [1.958, 1.419, 15.174], [6.568, 2.015, 16.727], [1.15, 7.718, 22.963], [1.145, 0.717, 22.958], [9.489, 5.9, 19.682], [3.734, 9.464, 21.852], [7.54, 5.961, 23.384], [8.978, 2.469, 21.85], [4.54, 3.722, 14.905], [10.35, 9.476, 23.344], [3.729, 2.464, 21.846], [6.398, 10.155, 18.435], [3.203, 6.149, 15.988], [4.346, 10.406, 15.318], [2.557, -0.058, 16.44], [1.078, 10.26, 17.805], [6.39, 4.212, 22.952], [10.479, 0.716, 19.135], [8.987, 9.468, 21.864], [2.619, 7.716, 21.568], [7.131, 6.311, 17.184], [3.86, 2.647, 19.729], [7.003, 4.562, 18.242], [7.1, 9.279, 12.889], [6.058, 7.071, 15.699], [0.223, 6.7, 17.025], [1.968, 8.866, 15.262], [1.374, 2.473, 13.564], [3.642, 5.752, 19.804], [5.425, 2.479, 12.765], [8.386, 7.298, 11.725], [3.266, 4.398, 16.015], [0.301, 4.142, 19.24], [2.864, 2.74, 18.174], [5.894, 1.143, 15.079], [3.783, 8.601, 17.14], [8.478, 3.03, 13.58], [7.054, 3.934, 14.008], [8.48, 5.437, 16.0], [5.435, 6.517, 18.373], [8.902, 3.121, 11.913], [1.256, 5.497, 13.271], [9.956, 3.354, 14.53], [4.19, 7.738, 15.318], [4.155, 3.893, 17.549]]}, "run_times": ["melt and quench of 2 cells with the learned potential PET-MAD, 64 runs (166 atoms): 2,505 to 5,119 s each on 4 vCPUs (AMD EPYC, Intel Xeon).", "r²SCAN relaxation, 127 runs (166 atoms): 404 to 3,787 s each on 16 vCPUs (AMD EPYC, Intel Xeon).", "HSE06 single point, 4 runs (166 atoms): 652 to 1,815 s each on 16 vCPUs (AMD EPYC, Intel Xeon)."]}